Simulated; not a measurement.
{"material": "amorphous La₅₆Hf₃₈Ti₆ oxide", "family": "amorphous high-κ oxides", "design": {"base": "La", "second": "Ti", "second_percent": 6, "third": "Hf", "third_percent": 38, "fourth": null, "fourth_percent": 0, "nitrogen": 0}, "nominal_atomic_percent": {"Hf": 13.97, "La": 20.59, "O": 63.24, "Ti": 2.21}, "method": "One cell of this glass, which learned potentials quenched from the melt and DFT then relaxed. One cell's values scatter about the glass's. Springs kept the hot anions from pairing. So fast a quench leaves more disorder than a real glass has, and the composition may really crystallise or unmix. VASP then calculated the cells in r²SCAN+rVV10 at one k-point, without spin. A cell counts as relaxed if no force is over 0.15 eV/Å. A learned potential proposes how the ions follow a strain or a field, and directions in which it slides are pinned. That can leave one cell's modulus a fifth too high. The moduli are Voigt's averages, an upper bound. Neighbours are counted within 1.32 times the cation's usual distance to its three nearest anions, and their means are over the cations. The mean bond length averages each kind of bond's median. The formation energy is from the elements' crystals and molecules, whose runs had their own cutoff and k-meshes, with no correction. The electrons' responses are plain r²SCAN's. The spectrum is of independent electrons on a finer mesh, with the empty bands raised by HSE06's shift. Tauc's line is fitted where α is 30,000 to 200,000 per cm, and no gap is given where it ends well below the cells' lowest transitions. The index is at 633 nm, from ε∞ in a finite field, with that spectrum's dispersion.", "check_against_measurements": {"summary": "Against measurements on dense films and bulk glasses of oxides and oxynitrides, this method's mean error, and its root-mean-square error in a change, were: density 1% low and 5% (45 cases); Young's modulus 18% low and 21% (29 cases); index 1% high and 3% (34 cases); dielectric constant κ 3% low and 37% (76 cases); Tauc gap 13% low and 23% (31 cases, and 1 with no value). Over amorphous materials of all sorts, they were 1% high and 2% for 50 bond lengths, and 1% high and 13% for 53 coordination numbers. No formation energy or thermal conductivity was compared.", "properties": {"density": {"bar": "met", "least_change_taken_as_resolved": "12%"}, "Young's modulus": {"bar": "missed, with an error in a change of 21% (23% among films), against a bar of 11% and 64% for predicting no change", "least_change_taken_as_resolved": "26%"}, "refractive index": {"bar": "missed, with an error in a change of 4.1% among films, against a bar of 3.5% and 19% for predicting no change", "least_change_taken_as_resolved": "7%"}, "dielectric constant κ": {"bar": "missed, with an error in a change of 37% (45% among films), against a bar of 15% and 90% for predicting no change", "least_change_taken_as_resolved": "57%"}, "Tauc gap": {"bar": "missed, with an error in a change of 23%, against a bar of 9% and 39% for predicting no change", "least_change_taken_as_resolved": "26%"}, "mean bond length": {"bar": "missed, with an error in a change of 2.7% among films, against a bar of 2% and 22% for predicting no change", "least_change_taken_as_resolved": "4%"}, "mean coordination number": {"bar": "missed, with an error in a change of 13% (15% among films), against a bar of 10% and 69% for predicting no change", "least_change_taken_as_resolved": "17%"}}}, "known_limit": "In the comparison with measurements, five of nine films with much La or Zr had a calculated κ of 1.6 to 1.8 times the measured one, though two of LaLuO₃ had a third too little. So a rise in κ that comes from adding either may not be real.", "atoms_in_the_cell": {"Hf": 14, "La": 20, "O": 62, "Ti": 2}, "density_g_per_cm3": 7.285, "youngs_modulus_gpa": 106.283, "mean_coordination": 6.556, "mean_bond_length_angstrom": 2.324, "formation_energy_ev_per_atom": -3.75, "static_dielectric_constant": 22.86, "refractive_index": 2.074, "tauc_gap_ev": 5.146, "bulk_modulus_gpa": 101.2, "shear_modulus_gpa": 40.108, "electronic_dielectric_constant": 4.173, "hse06_gap_between_levels_at_gamma_ev": 4.838, "failures": [], "structure_from_the_learned_potential": {"cubic_cell_side_angstrom": 11.335, "positions_angstrom": {"Hf": [[9.97, 4.073, 6.601], [7.155, 0.976, 3.409], [1.682, 4.047, 9.048], [3.699, 2.796, 2.567], [4.288, 5.09, 10.92], [2.239, 9.348, 7.176], [4.787, 0.655, 5.578], [2.223, 3.143, 5.251], [8.523, 0.779, 11.168], [1.111, 6.172, 5.631], [11.086, 7.044, 8.547], [6.071, 7.914, 1.211], [6.931, 4.18, 9.506], [4.236, 2.01, 8.473]], "La": [[9.897, 9.513, 5.417], [0.236, 0.975, 7.343], [6.37, 4.101, 5.108], [1.963, 10.905, 3.893], [3.891, 6.288, 3.328], [7.571, 3.797, 1.512], [7.967, 6.887, 7.28], [8.775, 6.458, 3.594], [1.647, 0.772, 10.712], [2.342, 8.201, 10.888], [0.945, 4.584, 1.493], [5.714, 8.651, 5.266], [5.583, 9.916, 9.045], [9.769, 6.857, 0.17], [4.822, 0.115, 0.849], [10.063, 3.37, 10.131], [10.511, 2.239, 3.688], [9.758, 9.886, 9.185], [7.755, 1.35, 7.606], [3.982, 6.259, 7.625]], "O": [[0.144, 0.194, 2.458], [5.827, 6.208, 6.154], [3.072, 1.581, 1.15], [2.161, 8.654, 2.992], [1.567, 5.978, 3.49], [3.653, 2.152, 6.479], [3.728, 3.742, 9.424], [2.132, 1.968, 8.683], [4.492, 6.856, 0.624], [0.789, 6.991, 1.157], [3.65, 8.557, 8.49], [6.619, 5.301, 3.15], [0.327, 4.184, 5.194], [8.535, 4.193, 8.097], [3.68, 10.243, 5.909], [7.824, 2.305, 9.986], [1.44, 10.524, 8.507], [10.392, 0.887, 9.816], [1.662, 3.075, 3.157], [1.402, 7.485, 7.371], [9.995, 5.088, 1.991], [5.473, 0.446, 7.517], [9.12, 7.288, 9.373], [1.028, 1.494, 5.217], [7.201, 0.561, 1.348], [11.142, 7.376, 4.626], [8.222, 2.685, 3.497], [1.087, 3.228, 10.831], [10.007, 8.407, 7.346], [6.558, 1.696, 5.37], [8.37, 4.894, 10.856], [5.682, 5.803, 9.417], [2.665, 5.887, 9.864], [3.445, 4.533, 1.44], [3.529, 1.293, 4.058], [9.527, 10.364, 0.421], [9.499, 11.09, 7.161], [0.887, 10.071, 5.77], [7.928, 7.353, 1.436], [9.505, 2.199, 0.917], [8.538, 5.064, 5.466], [5.881, 10.864, 4.178], [10.459, 8.786, 2.641], [8.031, 8.083, 5.08], [9.663, 2.21, 5.959], [5.96, 3.094, 8.046], [3.083, 7.027, 5.469], [2.236, 4.638, 6.912], [5.828, 3.824, 11.228], [2.778, 10.261, 0.287], [5.354, 8.187, 2.984], [7.713, 11.011, 9.537], [11.285, 3.292, 8.043], [6.612, 8.745, 7.422], [10.774, 5.901, 6.91], [0.018, 5.427, 9.74], [0.193, 8.357, 10.045], [5.829, 9.445, 0.063], [5.644, 2.231, 2.597], [8.977, 11.237, 3.504], [4.368, 0.679, 9.984], [3.874, 4.075, 4.325]], "Ti": [[0.75, 7.631, 2.911], [10.049, 10.48, 2.15]]}}, "structure_relaxed_by_dft": {"cubic_cell_side_angstrom": 11.32, "positions_angstrom": {"Hf": [[9.967, 4.066, 6.588], [7.15, 0.958, 3.411], [1.681, 4.048, 9.028], [3.691, 2.796, 2.563], [4.288, 5.074, 10.897], [2.226, 9.338, 7.148], [4.774, 0.657, 5.576], [2.22, 3.134, 5.238], [8.515, 0.774, 11.139], [1.124, 6.165, 5.64], [11.07, 7.03, 8.541], [6.059, 7.895, 1.209], [6.936, 4.18, 9.503], [4.24, 2.021, 8.452]], "La": [[9.894, 9.493, 5.4], [0.221, 0.974, 7.324], [6.363, 4.078, 5.098], [1.976, 10.902, 3.847], [3.911, 6.273, 3.326], [7.557, 3.781, 1.51], [7.953, 6.866, 7.261], [8.756, 6.459, 3.595], [1.67, 0.766, 10.679], [2.354, 8.179, 10.878], [0.959, 4.593, 1.472], [5.694, 8.658, 5.265], [5.55, 9.921, 9.035], [9.766, 6.866, 0.178], [4.819, 0.125, 0.862], [10.057, 3.367, 10.13], [10.503, 2.246, 3.668], [9.75, 9.871, 9.166], [7.761, 1.355, 7.598], [3.994, 6.272, 7.629]], "O": [[0.138, 0.19, 2.453], [5.811, 6.171, 6.124], [3.033, 1.537, 1.202], [2.177, 8.642, 3.005], [1.576, 5.97, 3.51], [3.658, 2.166, 6.468], [3.729, 3.753, 9.39], [2.135, 1.982, 8.643], [4.483, 6.829, 0.64], [0.81, 6.983, 1.162], [3.627, 8.553, 8.49], [6.574, 5.295, 3.126], [0.321, 4.169, 5.192], [8.531, 4.183, 8.089], [3.683, 10.232, 5.912], [7.809, 2.306, 9.981], [1.418, 10.518, 8.485], [10.35, 0.896, 9.772], [1.655, 3.087, 3.149], [1.401, 7.476, 7.362], [9.992, 5.087, 1.992], [5.461, 0.449, 7.515], [9.117, 7.261, 9.355], [1.026, 1.486, 5.19], [7.21, 0.565, 1.348], [11.12, 7.362, 4.624], [8.203, 2.679, 3.499], [1.102, 3.211, 10.814], [10.006, 8.39, 7.339], [6.56, 1.666, 5.367], [8.356, 4.896, 10.847], [5.685, 5.807, 9.421], [2.662, 5.881, 9.858], [3.445, 4.517, 1.433], [3.515, 1.315, 4.072], [9.537, 10.348, 0.412], [9.474, 11.063, 7.135], [0.898, 10.059, 5.731], [7.927, 7.366, 1.45], [9.509, 2.189, 0.919], [8.528, 5.063, 5.461], [5.838, 10.855, 4.144], [10.452, 8.774, 2.648], [8.01, 8.09, 5.075], [9.642, 2.202, 5.96], [5.961, 3.11, 8.023], [3.089, 7.052, 5.475], [2.231, 4.649, 6.908], [5.809, 3.79, 11.199], [2.764, 10.243, 0.296], [5.353, 8.185, 2.978], [7.691, 10.992, 9.535], [11.267, 3.292, 8.031], [6.548, 8.681, 7.437], [10.769, 5.891, 6.907], [0.024, 5.416, 9.749], [0.199, 8.348, 10.034], [5.783, 9.428, 0.066], [5.629, 2.205, 2.582], [8.955, 11.199, 3.508], [4.334, 0.698, 9.978], [3.874, 4.069, 4.32]], "Ti": [[0.767, 7.619, 2.924], [10.03, 10.458, 2.148]]}}, "run_times": ["melt and quench on the learned potential PET-MAD-S 1.6 (with VASP's single points, to correct its pressure), 6 runs (98 to 103 atoms): 7,054 to 10,967 s each on 4 vCPUs (AMD EPYC).", "r²SCAN+rVV10 relaxation in VASP, 6 runs (98 to 103 atoms): 571 to 2,348 s each on 16 vCPUs (AMD EPYC, Intel Xeon).", "r²SCAN response to a field in VASP, 4 runs (98 atoms): 2,941 to 4,112 s each on 16 vCPUs (AMD EPYC).", "r²SCAN+rVV10 force constants in VASP, 4 runs (98 atoms): 935 to 2,304 s each on 16 vCPUs (AMD EPYC, Intel Xeon).", "r²SCAN+rVV10 elastic constants in VASP, 6 runs (98 to 103 atoms): 1,884 to 4,952 s each on 16 vCPUs (AMD EPYC, Intel Xeon).", "HSE06 levels in VASP, 4 runs (98 atoms): 337 to 644 s each on 16 vCPUs (AMD EPYC, Intel Xeon).", "r²SCAN optical spectrum in VASP, 4 runs (98 atoms): 1,237 to 1,329 s each on 16 vCPUs (AMD EPYC)."]}